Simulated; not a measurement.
{"material": "amorphous SiO₂/largely crystalline HfO₂ with an oxide layer of 75% Na and 25% Sn", "family": "dipole layers between amorphous silica and largely crystalline hafnia", "design": {"dopant": "Sn", "codopant": "Na", "share": 75}, "added_cations_1e14_per_cm2": {"Na": 5.44, "Sn": 1.81}, "method": "Learned potentials made this structure. NEP89 quenched the two films, and PET-MAD relaxed them, and then, with every mass set to 25 u, melted the middle of the stack at 5000 K, held it at 3200 K for 4.5 ps, cooled it to 1400 K in 9 ps and then to 100 K, and relaxed it. r²SCAN at 500 eV (PAW, Γ point, dipole correction) then relaxed it for up to 12 steps, towards 0.12 eV/Å. Atoms tagged 0 stayed where the potentials put them, and those tagged 2 moved as one body. The undoped stacks' and crystalline oxides' values were calculated beforehand in the DFT code, with the same PAW files. A threshold shift is the vacuum step of a blank, which is the same stack with a layer of HfO₂, less this stack's.", "check_against_measurements": "This method missed its check: for six elements, differences between mean shifts were 0.32 V off, where 0.25 was allowed and predicting no change gives 0.44. That supports a large change's direction, and not its size. The other quantities are unchecked. No measured shift was compared for Na. No measured shift was compared for Sn.", "limits": "There is no silicon channel, gate metal or fixed charge, and the layer was put at the interface by hand. The potentials have no explicit long-range electrostatics. PET-MAD's energies favour large dipoles more than r²SCAN's do, so it probably exaggerates differences between layers. The slab's free faces can set its gap. The melt's height is fixed by an assumed volume for each oxide, which the added thickness mostly repeats.", "note": "This is one small glass. Its step scatters from glass to glass by 0.6 to 1.2 V, depending on the layer, so only the mean of many is a prediction. A state's shares are as the DFT code divides it among the atoms, and another division would give other shares.", "zero_of_the_shifts": "The blank only adds HfO₂ to HfO₂, which should shift nothing, yet its vacuum step lies 0.26 ± 0.05 V from that of the stack with no layer, for an unknown cause. So the zero of these shifts is unsure by about that much, and those from the blank were mostly more negative than the measured ones.", "threshold_shift_of_all_cells_V": {"mean": -1.238, "standard_error": 0.077, "cells": 121, "mean_from_the_stack_with_no_layer": -0.966}, "r2SCAN": {"vacuum_step_hafnia_less_silica_eV": 1.124, "slab_gap_eV": 2.928, "highest_filled_state_shares": {"Si": 0.0, "O": 0.95, "Hf": 0.04, "Na": 0.01, "Sn": 0.0}, "lowest_empty_state_shares": {"Si": 0.27, "O": 0.65, "Hf": 0.01, "Na": 0.05, "Sn": 0.02}, "threshold_shift_V": -2.365, "largest_force_left_eV_per_angstrom": 0.104, "dopants": {"Na": {"effective_coordination_number": 3.78, "oxygen_bond_angstrom": 2.387, "share_of_its_oxygens_on_Si": 0.5, "share_of_its_oxygens_on_Hf": 0.59}, "Sn": {"effective_coordination_number": 5.38, "oxygen_bond_angstrom": 2.049, "share_of_its_oxygens_on_Si": 0.36, "share_of_its_oxygens_on_Hf": 0.73}}, "Si_O_Si_bridges": 43, "oxygens_on_one_Si": 11, "O_O_bonds": 0}, "structure_from_the_learned_potentials": {"cell_angstrom": [10.5, 10.5, 29.0], "elements": "Si Si O O O O Si Si O Si Si Si O O Si O O O O O Si Si Si O Si Si O O Si Si O Si O O O O O Si Si O O O O O O O O O O O Si O Si O O O Si O O O Si O O O O O O O O Si Si O O O O O Hf Hf Hf O O O Hf O O O O O Hf O Hf O Hf O O O O Hf O O Hf O Hf Hf Hf O O Hf Hf O Hf O O O O O Hf O O O O O Hf Hf Hf O Hf O Hf O O O O O O Hf O O O O O Hf O Hf O Na Na Na O O O O Sn Na O Na O Sn Na", "tags": "111011101000100000101010100111110001000011100110010010100101111001100101112111111212122221212121122212221112112222121112212121122211112222221121111111111111111", "positions_angstrom": [[3.394, 9.895, 12.686], [8.071, 1.122, 9.439], [1.814, 5.619, 9.875], [2.651, 1.291, 7.474], [1.303, 7.531, 14.708], [7.81, 9.795, 12.786], [8.091, 10.06, 14.613], [8.625, 1.405, 6.365], [9.27, 7.663, 12.137], [2.862, 2.906, 7.405], [1.826, 6.92, 8.758], [10.411, 3.842, 6.315], [5.146, 7.252, 15.182], [6.499, 3.457, 7.638], [7.624, 4.631, 7.682], [4.256, 3.054, 6.483], [7.015, 5.874, 6.858], [8.949, 10.359, 5.942], [8.796, 5.973, 14.904], [7.37, 8.236, 5.816], [0.386, 1.534, 10.66], [3.783, 0.12, 7.512], [2.122, 3.958, 10.043], [3.461, 9.398, 6.481], [7.811, 8.358, 12.08], [7.291, 8.768, 9.023], [8.755, 1.414, 8.008], [9.538, 9.077, 14.639], [0.763, 2.046, 13.82], [7.441, 3.957, 10.532], [10.216, 3.118, 14.448], [5.63, 4.637, 12.772], [2.096, 7.242, 5.612], [6.136, 8.044, 8.133], [7.091, 1.838, 5.879], [4.748, 3.296, 13.146], [9.135, 4.276, 7.228], [0.604, 6.722, 6.099], [6.324, 7.329, 6.669], [3.176, 3.6, 8.863], [3.902, 0.982, 12.38], [0.518, 1.685, 12.259], [7.25, 2.383, 10.076], [7.843, 4.937, 9.246], [9.776, 2.42, 5.733], [7.419, 8.155, 10.493], [1.533, 8.361, 9.425], [1.421, 3.504, 6.898], [3.222, 7.095, 7.934], [8.622, 4.088, 11.607], [3.409, 7.758, 6.456], [8.639, 8.682, 8.064], [5.3, 7.446, 13.591], [4.869, 7.239, 5.947], [4.495, 8.809, 13.182], [10.0, 7.893, 5.834], [8.78, 8.806, 6.415], [1.468, 0.466, 10.066], [7.026, 10.352, 9.271], [6.754, 7.408, 12.892], [3.413, 2.545, 12.654], [6.044, 4.475, 11.195], [0.766, 3.021, 9.991], [5.224, 0.85, 7.287], [3.758, 9.966, 8.973], [2.845, 3.522, 11.443], [4.671, 5.987, 12.979], [0.204, 5.249, 5.478], [0.657, 6.54, 7.716], [2.423, 9.667, 9.89], [5.748, 2.313, 6.766], [9.401, 0.966, 10.372], [8.943, 1.21, 18.409], [6.533, 2.139, 19.753], [7.923, 2.489, 23.516], [8.388, 1.159, 14.374], [2.564, 9.198, 18.161], [7.608, 3.228, 18.424], [0.64, 4.18, 18.988], [0.569, 0.93, 14.951], [2.134, 10.019, 13.611], [2.673, 5.993, 23.51], [5.359, 7.922, 19.32], [10.364, 2.492, 23.459], [6.602, 8.242, 17.625], [7.925, 5.987, 23.511], [2.666, 9.492, 23.514], [10.318, 7.744, 21.502], [9.069, 7.741, 23.089], [8.89, 8.631, 18.89], [6.482, 9.488, 21.989], [1.104, 2.536, 19.93], [9.07, 0.738, 23.091], [2.666, 4.636, 18.283], [7.595, 4.235, 21.7], [6.432, 9.615, 19.895], [0.06, 5.501, 12.952], [3.816, 0.74, 23.089], [5.068, 0.739, 21.504], [7.598, 0.736, 21.703], [1.238, 9.503, 15.34], [5.069, 7.738, 21.502], [3.816, 7.742, 23.086], [3.819, 4.241, 23.091], [0.04, 7.781, 19.36], [9.159, 4.38, 18.814], [2.666, 0.715, 18.484], [1.233, 5.994, 21.983], [7.66, 9.988, 18.24], [5.754, 6.037, 19.838], [6.483, 5.988, 21.988], [7.596, 7.74, 21.701], [5.068, 4.239, 21.506], [10.32, 0.74, 21.503], [1.056, 9.485, 19.78], [10.365, 5.993, 23.456], [4.457, 4.412, 19.281], [5.563, 0.172, 17.617], [5.879, 4.17, 17.921], [2.346, 7.744, 21.695], [2.348, 0.743, 21.698], [3.962, 2.584, 19.558], [6.482, 2.486, 21.989], [8.967, 4.442, 13.624], [1.23, 9.493, 21.984], [3.887, 9.353, 19.699], [4.71, 0.783, 19.426], [10.36, 9.493, 23.459], [1.233, 2.492, 21.986], [2.671, 2.492, 23.515], [0.678, 10.23, 17.181], [1.221, 7.718, 17.77], [0.467, 2.57, 17.456], [8.049, 3.023, 16.498], [5.107, 9.488, 23.457], [9.07, 4.237, 23.087], [5.113, 2.488, 23.463], [5.115, 5.992, 23.462], [7.918, 9.489, 23.522], [2.347, 4.242, 21.7], [4.069, 7.749, 17.764], [0.562, 0.934, 18.846], [10.319, 4.238, 21.501], [9.387, 1.639, 16.208], [3.008, 9.199, 11.287], [9.809, 5.919, 10.723], [2.619, 6.358, 16.66], [2.284, 6.063, 12.972], [6.884, 4.526, 13.744], [3.162, 9.516, 16.137], [8.358, 10.326, 16.359], [0.864, 5.994, 19.874], [10.0, 7.214, 13.964], [6.793, 5.568, 16.068], [2.315, 2.608, 13.848], [2.799, 2.504, 17.105], [6.489, 9.629, 14.861], [5.226, 8.99, 16.311], [6.464, 1.225, 13.054]]}, "structure_after_r2SCAN": {"cell_angstrom": [10.5, 10.5, 29.0], "elements": "Si Si O O O O Si Si O Si Si Si O O Si O O O O O Si Si Si O Si Si O O Si Si O Si O O O O O Si Si O O O O O O O O O O O Si O Si O O O Si O O O Si O O O O O O O O Si Si O O O O O Hf Hf Hf O O O Hf O O O O O Hf O Hf O Hf O O O O Hf O O Hf O Hf Hf Hf O O Hf Hf O Hf O O O O O Hf O O O O O Hf Hf Hf O Hf O Hf O O O O O O Hf O O O O O Hf O Hf O Na Na Na O O O O Sn Na O Na O Sn Na", "tags": "111011101000100000101010100111110001000011100110010010100101111001100101112111111212122221212121122212221112112222121112212121122211112222221121111111111111111", "positions_angstrom": [[3.562, 9.917, 12.624], [8.083, 1.124, 9.456], [1.82, 5.617, 9.849], [2.651, 1.291, 7.474], [1.456, 7.545, 14.644], [7.976, 9.848, 12.696], [8.32, 10.155, 14.533], [8.625, 1.405, 6.365], [9.426, 7.694, 12.07], [2.862, 2.906, 7.405], [1.826, 6.92, 8.758], [10.411, 3.842, 6.315], [5.338, 7.403, 15.134], [6.499, 3.457, 7.638], [7.624, 4.631, 7.682], [4.256, 3.054, 6.483], [7.015, 5.874, 6.858], [8.949, 10.359, 5.942], [8.964, 6.0, 14.913], [7.37, 8.236, 5.816], [0.419, 1.535, 10.645], [3.783, 0.12, 7.512], [2.141, 3.97, 10.05], [3.461, 9.398, 6.481], [7.968, 8.391, 12.045], [7.291, 8.768, 9.023], [8.755, 1.414, 8.008], [9.691, 9.093, 14.562], [0.915, 2.032, 13.777], [7.51, 3.966, 10.564], [10.45, 3.148, 14.444], [5.744, 4.671, 12.796], [2.096, 7.242, 5.612], [6.136, 8.044, 8.133], [7.091, 1.838, 5.879], [4.837, 3.335, 13.127], [9.135, 4.276, 7.228], [0.604, 6.722, 6.099], [6.324, 7.329, 6.669], [3.176, 3.6, 8.863], [4.029, 1.011, 12.258], [0.621, 1.668, 12.228], [7.284, 2.404, 10.069], [7.843, 4.937, 9.246], [9.776, 2.42, 5.733], [7.493, 8.154, 10.476], [1.537, 8.367, 9.404], [1.421, 3.504, 6.898], [3.222, 7.095, 7.934], [8.698, 4.08, 11.632], [3.409, 7.758, 6.456], [8.639, 8.682, 8.064], [5.473, 7.505, 13.539], [4.869, 7.239, 5.947], [4.741, 8.869, 13.006], [10.0, 7.893, 5.834], [8.78, 8.806, 6.415], [1.48, 0.469, 10.017], [7.026, 10.352, 9.271], [6.95, 7.428, 12.893], [3.539, 2.556, 12.59], [6.124, 4.517, 11.21], [0.793, 3.03, 9.988], [5.224, 0.85, 7.287], [3.758, 9.966, 8.973], [2.918, 3.554, 11.418], [4.815, 6.037, 12.998], [0.204, 5.249, 5.478], [0.657, 6.54, 7.716], [2.425, 9.664, 9.894], [5.748, 2.313, 6.766], [9.431, 0.976, 10.358], [9.26, 1.298, 18.326], [6.886, 2.264, 19.642], [8.304, 2.632, 23.426], [8.637, 1.244, 14.268], [2.892, 9.334, 18.131], [7.93, 3.361, 18.304], [0.952, 4.32, 18.932], [0.744, 0.891, 14.875], [2.388, 10.037, 13.644], [3.055, 6.136, 23.42], [5.7, 8.063, 19.262], [10.746, 2.634, 23.369], [6.91, 8.338, 17.493], [8.306, 6.13, 23.421], [3.048, 9.635, 23.424], [10.7, 7.887, 21.412], [9.451, 7.883, 22.999], [9.191, 8.677, 18.76], [6.864, 9.631, 21.899], [1.46, 2.678, 19.843], [9.452, 0.88, 23.001], [3.013, 4.77, 18.236], [7.977, 4.378, 21.609], [6.795, 9.743, 19.799], [0.133, 5.479, 12.943], [4.198, 0.883, 22.999], [5.45, 0.882, 21.414], [7.979, 0.879, 21.613], [1.473, 9.5, 15.357], [5.451, 7.881, 21.412], [4.198, 7.884, 22.996], [4.201, 4.384, 23.001], [0.368, 7.905, 19.264], [9.481, 4.526, 18.69], [2.994, 0.837, 18.419], [1.615, 6.136, 21.893], [7.996, 10.079, 18.148], [6.118, 6.181, 19.738], [6.864, 6.13, 21.898], [7.978, 7.883, 21.611], [5.45, 4.382, 21.416], [10.702, 0.883, 21.413], [1.384, 9.6, 19.698], [10.747, 6.135, 23.366], [4.807, 4.551, 19.23], [5.868, 0.274, 17.541], [6.218, 4.326, 17.841], [2.728, 7.887, 21.605], [2.73, 0.886, 21.608], [4.321, 2.721, 19.457], [6.864, 2.629, 21.899], [9.058, 4.417, 13.711], [1.612, 9.636, 21.894], [4.231, 9.49, 19.658], [5.051, 0.917, 19.365], [10.742, 9.636, 23.368], [1.615, 2.635, 21.896], [3.053, 2.635, 23.425], [0.946, 10.363, 17.141], [1.515, 7.885, 17.63], [0.781, 2.672, 17.392], [8.37, 3.114, 16.387], [5.489, 9.631, 23.366], [9.452, 4.38, 22.996], [5.495, 2.631, 23.373], [5.497, 6.135, 23.372], [8.3, 9.632, 23.432], [2.729, 4.385, 21.609], [4.387, 7.875, 17.732], [0.88, 1.067, 18.807], [10.701, 4.381, 21.411], [9.705, 1.703, 16.169], [3.015, 9.208, 11.285], [9.899, 5.88, 10.79], [2.982, 6.465, 16.68], [2.38, 5.876, 13.182], [6.997, 4.527, 13.754], [3.421, 9.597, 16.092], [8.621, 10.421, 16.26], [1.22, 6.142, 19.774], [10.144, 7.234, 13.913], [7.116, 6.11, 16.35], [2.457, 2.597, 13.787], [3.145, 2.665, 17.152], [6.683, 9.817, 14.784], [5.484, 9.133, 16.257], [6.576, 1.255, 13.213]]}, "run_times": ["melt and quench of 2 cells with the learned potential PET-MAD, 64 runs (159 atoms): 3,221 to 5,228 s each on 4 vCPUs (AMD EPYC, Intel Xeon).", "r²SCAN relaxation, 124 runs (159 atoms): 97 to 925 s each on 16 vCPUs (AMD EPYC, Intel Xeon).", "HSE06 single point, 4 runs (159 atoms): 355 to 766 s each on 16 vCPUs (AMD EPYC, Intel Xeon)."]}